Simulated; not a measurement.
{"formula": "Ag2Ta4O11", "space_group": "R-3c", "property": "point defect", "of": {"defect": "C on O's site", "site": ["O", "36f", 0.0347, 0.2768, 0.531]}, "method": {"name": "r²SCAN supercell at one k-point, searched from several starting structures in PBEsol, relaxed in VASP, given its energies by single points in our DFT code, corrected for its size, and set against HSE06's band edges", "program": "VASP 6.6.1 for the supercells' structures, with our DFT code for their energies, our DFT code for the band edges and the permittivity, our DFT code for the search for higher spins, and pydefect 0.10.1 for the correction", "known_error": "Twenty-four acceptors' levels were 0.26 eV from measured ones on average, and mostly too deep; formation energies were 0.5 eV off for Schottky and Frenkel pairs, nearly all in halides, and a like calculation of neutral oxygen vacancies was 0.8 eV off. All those tests but the oxygen vacancies' had VASP's energies for the supercells, and not our DFT code's. For those energies the cells weren't relaxed again in our DFT code, which would usually change the energies only slightly. A capture's relaxation and emission peak are more sensitive to that."}, "notes": ["The remaining notes are on the crystal's structure and ground state.", "r²SCAN puts Cu's and Ag's filled d levels too high, so such a compound's gap is typically 0.8 to 1.5 eV too narrow, and can close."], "caution": "Some of these results are doubtful; see the notes after them.", "values": {"host_band_gap_eV": 4.13, "stable_charges": [4, -2], "further_charges_may_be_stable": true, "transition_levels": [{"charges": "+4/-2", "above_valence_band_eV": 2.42, "below_conduction_band_eV": 1.71}], "formation_energy_with_fermi_level_at_valence_band_top_eV": {"+4": -0.73, "+3": 1.92, "+2": 4.45, "0": 9.31, "-1": 11.48, "-2": 13.77}, "formation_energy_with_fermi_level_in_mid_gap_eV": null, "growth_for_these_energies": {"chemical_potentials_from_elements_at_0_K_eV": {"C": -2.38, "O": -0.91}, "in_equilibrium_with": ["elemental Ag", "solid Ta₂O₅ (structure by analogy)", "solid Ag₂CO₃ from the Materials Project"]}, "capture_of_a_carrier": {"charge_before": -2, "captures": "hole", "zero_phonon_line_eV": 2.28, "relaxation_energy_eV": 0.72, "mean_phonon_energy_meV": 62, "huang_rhys_factor": null, "classical_barrier_to_nonradiative_capture_eV": 0.86, "emission_peak_if_radiative_eV": 1.57, "emission_width_at_300_K_eV": 0.54}}, "structure": {"cell": {"a": 6.213, "c": 36.957}, "sites": [["Ag", "12c", 0, 0, 0.1707], ["Ta", "6b", 0, 0, 0], ["Ta", "18e", 0.3635, 0, 0.25], ["O", "12c", 0, 0, 0.0932], ["O", "18e", 0.752, 0, 0.25], ["O", "36f", 0.0347, 0.2768, 0.531]], "relaxed_in": "r²SCAN", "starting_structure": "a calculated one from the Materials Project"}, "ground_state": {"method": "r²SCAN", "program": "our DFT code", "energy_above_hull_meV_per_atom": 0, "magnetic_order": "none"}, "notes_on_the_results": {"notes": ["Charges from +4 to −2 were calculated, in a supercell of 102 atoms whose images lie 10.8 Å apart. There, at one mean-value k-point, away from Γ, VASP relaxed 27 defect structures with PBEsol, and then, with r²SCAN, the best at each charge that the defect held. A relaxation stops, often at its first step in the second functional, once it is predicted to gain under 4 meV more in the first or 8 meV in the second, and that gain is counted. One that runs out of steps may have up to 50 meV left. The size correction (after Kumagai and Oba) uses a static permittivity of 59 to 107 by axis. Of three sites it is on the one that is lowest at a charge of −2, by 0.51 and 0.92 eV in PBEsol. Its other charges were started only there, and on another site its levels may differ.", "Aligned by the mean electrostatic potential, HSE06's valence-band top lies 0.83 eV below r²SCAN's, and its conduction-band bottom 0.47 eV above r²SCAN's, whose gap is 2.83 eV with the supercell's settings. These values leave out spin–orbit coupling, which narrows the ground state's gap by 0.04 eV. Unless it is said below, a deep level stays put while those edges move, so its depth changes by that edge's shift.", "The formation energies and levels are from single points in our DFT code with r²SCAN, at the same k-point, on the structures that VASP relaxed: the perfect cell's and the defect's at charges of +4, +3, +2, +1, 0, −1 and −2. The elements' energies are our DFT code's too, as the chemical potentials are. The structures, the spins, the orbitals that decide which states count and the relaxation that follows a capture are VASP's. So are r²SCAN's own gap and band edges above, and the energy by which the perfect crystal traps a carrier, which therefore compares only roughly with the energies here.", "The level (+4/−2) takes more than one electron at once (negative U), and there the charge +3 lies 0.24 eV higher, +2 lies 0.35 eV higher, +1 lies 1.55 eV higher, 0 lies 0.38 eV higher and −1 lies 0.13 eV higher.", "At a charge of −2, it has 2 Ta at 1.97 Å and 2 Ag at 2.23 to 2.29 Å, where O had 2 Ta at 1.98 Å, and lies 0.4 Å off the site. At a charge of +4, it has 2 O at 1.32 Å, where O had 2 Ta at 1.98 Å (of which 2 Ta are now 2.84 to 3.29 Å away), and lies 2.0 Å off the site, and one Ag atom has moved 0.7 Å towards the defect's site.", "At a charge of +2 it or the atoms near it can rearrange, but the best such structure that was found misses being stable by 0.35 eV where it comes nearest: it has 2 O at 1.36 Å, where O had 2 Ta at 1.98 Å (of which 2 Ta are now 2.88 to 3.42 Å away), and lies 2.3 Å off the site, and one Ag atom has moved 1.3 Å towards the defect's site.", "By these energies the crystal can't form from O₂ at 1000 K and 1 bar (−1.10 eV for O), so the growth that needs the least of that gas is taken, whether or not it is the best.", "Where a closed shell's last filled and first empty orbitals lay close in energy and were at least partly localised, our DFT code relaxed it in r²SCAN both without spin and as a triplet. For the charge of 0, where they lay 0.70 eV apart, the triplet was then relaxed in VASP too, and there it lies 0.18 eV lower than the closed shell, and so takes its place. No state with opposed spins and no net moment was sought.", "At a charge of −2 the defect can capture a hole from the valence-band top, which frees 2.28 eV. The atoms then move, by 5.8 amu^½ Å in mass-weighted distance, and give 0.72 eV to phonons, so the emission peaks at 1.57 eV. Of that relaxation, 0.29 eV is the correction for the cell's size, mostly for the ions' polarisation beyond it. The motion and its forces are only those within the cell. By the forces that set off that motion, the phonons' mean energy is 62 meV, and so the Huang–Rhys factor is 12. That makes the band 0.49 eV wide at half its height in the cold, and 0.54 eV at 300 K. The two states' parabolas cross 0.86 eV up, which is the classical barrier to capture without light. Any error in HSE06's gap passes into these energies. This capture is at the level (−1/−2), 2.28 eV above the valence-band top and 1.85 eV below the conduction-band bottom. That isn't among the levels above, since the state at a charge of −1 misses being stable by 0.13 eV where it comes nearest. In that state, with one unpaired electron and 55% of the atoms' spin on one C and one Ag, it has 2 Ta at 2.06 Å and 2 Ag at 2.18 Å, where O had 2 Ta at 1.98 Å. Stiff modes rule the phonons' mean energy, and far softer ones the atoms' motion, so that Huang–Rhys factor can't be trusted. The hole is taken from its band's edge, though by this method it first traps itself in this crystal, by 0.73 eV, which would lower the zero-phonon line by as much. In our tests in GaN, this method's emission peaks were 0.15 to 0.9 eV too low.", "These numbers aren't settled, and are only for information. In mid-gap the formation energy came out at 7.53 eV.", "With the Fermi level at the valence-band top, the formation energy is 8.06 eV at a charge of +1. By these runs that charge is never stable.", "With the Fermi level less than 0.18 eV above the valence-band top its energy is below zero, so it would form until it had pushed the Fermi level back.", "No charge more positive than +4 was calculated, though it may reach one, so a level may be missing, and the formation energy too high. At a charge of +4 it has moved so far that it is really an interstitial beside a vacancy. Only the nearest neighbours are listed, so longer bonds may be left out. In such a compound of Ta, HSE06's gap may be too wide as well as too narrow, and the levels' depths err with it. The edges' error also passes into the formation energies of charged states, and of those with a shallow or localised carrier."]}, "run_times": {"this_property": ["Our DFT code, r²SCAN single point (34 atoms, 32 k-points): 22 s on 4 vCPUs (Intel Xeon Platinum 8259CL).", "Our DFT code, HSE06 single point with band energies (34 atoms, 32 k-points, bands at 2 k-points): 96 s on 16 vCPUs (AMD EPYC).", "Our DFT code, r²SCAN single point with band energies (34 atoms, 50 k-points, bands at 4 k-points): 31 s on 4 vCPUs (Intel Xeon Platinum 8124M).", "Our DFT code, r²SCAN DFPT Γ-point phonons, permittivity and Born charges with their ground state (34 atoms, 49 k-points, further k-points of its own for the field's response): 2.8 min on 16 vCPUs (AMD EPYC).", "pydefect, finite-size charge corrections, 31 runs: 2 to 3 s each on 4 vCPUs (AMD EPYC), summing to 68 s.", "Our DFT code, r²SCAN relaxation of a supercell's atoms, to compare its spins (102 atoms, 1 k-point, 2 steps): 2.0 min on 4 vCPUs (Intel Xeon).", "Our DFT code, r²SCAN relaxation of a supercell's atoms, to compare its spins (102 atoms, 1 k-point, spin-polarised, 8 steps): 7.0 min on 16 vCPUs (Intel Xeon).", "Our DFT code, r²SCAN single point, 8 runs (102 atoms, 1 k-point): from 16 s to 3.1 min (spin-polarised, charged cell) on 4 vCPUs (Intel Xeon), summing to 11 min.", "Its runs, timed or not, include those on the perfect crystal, and any on an element, but not those behind its hull of competing phases."]}}